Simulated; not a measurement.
{"material": "amorphous SiO₂/largely crystalline HfO₂ with an oxide layer of 75% Ce and 25% Gd", "family": "dipole layers between amorphous silica and largely crystalline hafnia", "design": {"dopant": "Ce", "codopant": "Gd", "share": 25}, "added_cations_1e14_per_cm2": {"Ce": 5.44, "Gd": 1.81}, "method": "Learned potentials made this structure. NEP89 quenched the two films, and PET-MAD relaxed them, and then, with every mass set to 25 u, melted the middle of the stack at 5000 K, held it at 3200 K for 4.5 ps, cooled it to 1400 K in 9 ps and then to 100 K, and relaxed it. r²SCAN in VASP at 420 eV (PAW, Γ point, dipole correction) then relaxed it for up to 12 steps, towards 0.12 eV/Å. Atoms tagged 0 stayed where the potentials put them, and those tagged 2 moved as one body. A threshold shift is the vacuum step of a blank, which is the same stack with a layer of HfO₂, less this stack's. The learned potential is poor for open 4f shells, so it melted Y in place of Gd, and only the DFT relaxation tells the two apart. There Gd is trivalent, with its 4f electrons held in the core, so their levels are left out of the gap. Our DFT code has no PAW file of Eu, Gd or Yb with 4f in the core, so VASP calculated these cells. The undoped ones are our DFT code's.", "check_against_measurements": "This method missed its check: for six elements, differences between mean shifts were 0.32 V off, where 0.25 was allowed and predicting no change gives 0.44. That supports a large change's direction, and not its size. The other quantities are unchecked. No measured shift was compared for Ce. Measured with Gd alone, in other stacks: about −0.35 V from a cap of unknown dose, though +0.11 V without the gate's silicon overlayer (Caraveo-Frescas et al., Applied Physics Letters, 2012).", "limits": "There is no silicon channel, gate metal or fixed charge, and the layer was put at the interface by hand. The potentials have no explicit long-range electrostatics. PET-MAD's energies favour large dipoles more than r²SCAN's do, so it probably exaggerates differences between layers. The slab's free faces can set its gap. The melt's height is fixed by an assumed volume for each oxide, which the added thickness mostly repeats.", "note": "This is one small glass. Its step scatters from glass to glass by 0.6 to 1.2 V, depending on the layer, so only the mean of many is a prediction. A state's shares are of its weight inside VASP's PAW spheres, and another division would give other shares.", "zero_of_the_shifts": "The blank only adds HfO₂ to HfO₂, which should shift nothing, yet its vacuum step lies 0.26 ± 0.05 V from that of the stack with no layer, for an unknown cause. So the zero of these shifts is unsure by about that much, and those from the blank were mostly more negative than the measured ones.", "threshold_shift_of_all_cells_V": {"mean": -0.508, "standard_error": 0.065, "cells": 121, "mean_from_the_stack_with_no_layer": -0.233}, "r2SCAN": {"vacuum_step_hafnia_less_silica_eV": -1.037, "slab_gap_eV": 1.518, "highest_filled_state_shares": {"Si": 0.0, "O": 0.87, "Hf": 0.02, "Ce": 0.11, "Gd": 0.0}, "lowest_empty_state_shares": {"Si": 0.0, "O": 0.01, "Hf": 0.0, "Ce": 0.99, "Gd": 0.0}, "threshold_shift_V": -0.564, "largest_force_left_eV_per_angstrom": 0.361, "dopants": {"Ce": {"effective_coordination_number": 4.91, "oxygen_bond_angstrom": 2.228, "share_of_its_oxygens_on_Si": 0.26, "share_of_its_oxygens_on_Hf": 0.7}, "Gd": {"effective_coordination_number": 6.04, "oxygen_bond_angstrom": 2.35, "share_of_its_oxygens_on_Si": 0.09, "share_of_its_oxygens_on_Hf": 0.82}}, "Si_O_Si_bridges": 44, "oxygens_on_one_Si": 8, "O_O_bonds": 0}, "structure_from_the_learned_potentials": {"cell_angstrom": [10.5, 10.5, 29.0], "elements": "Si Si Si Si O Si O O O O O O O O Si O Si O O O O Si Si O Si O Si Si O Si O Si O O Si O O Si Si O Si O O O Si O Si O O O O O O O O Si O O O Si O O O O O O Si O O O Si O O O O Hf Hf Hf O O Hf O Hf O Hf O O Hf O O Hf Hf O O Hf Hf O O Hf Hf O O O O Hf O O Hf O Hf O O Hf O O O O O O O Hf O O O O Hf Hf O O O O O Hf Hf O O O O O O O O Hf Hf O O Ce Ce O O O Gd O O O O Gd O O O O Ce Ce Ce O O Ce", "tags": "10110101010010101001100110010000001010010001110011011111001011010101111012222222211112211112212111111122111221212121221211121121221112221212222211111111111111111111111", "positions_angstrom": [[5.337, 1.256, 10.835], [0.029, 0.477, 6.145], [2.907, 0.577, 12.41], [1.337, 0.815, 9.644], [0.359, 4.674, 5.506], [9.8, 2.541, 10.812], [9.82, 3.483, 7.528], [9.208, 1.4, 11.84], [0.684, 6.24, 7.715], [7.88, 9.476, 12.243], [0.181, 1.954, 5.493], [3.672, 9.9, 7.797], [10.153, 7.578, 10.021], [10.15, 7.222, 5.517], [4.365, 3.911, 9.467], [7.643, 7.976, 5.594], [10.314, 6.229, 9.104], [6.54, 6.491, 7.393], [8.519, 3.264, 5.225], [5.151, 0.108, 9.73], [1.743, 7.452, 11.674], [5.299, 6.483, 8.404], [2.772, 0.63, 7.196], [4.423, 1.109, 12.154], [8.176, 0.197, 11.284], [7.267, 3.893, 7.447], [9.726, 9.904, 8.666], [5.255, 6.183, 13.142], [4.418, 3.445, 7.896], [9.18, 8.419, 6.021], [9.658, 9.838, 5.345], [4.358, 3.107, 6.326], [4.987, 6.878, 5.314], [2.139, 1.494, 8.424], [1.601, 4.455, 11.121], [1.559, 10.446, 6.353], [8.879, 6.525, 15.093], [0.732, 6.16, 6.085], [6.57, 6.749, 5.804], [5.328, 8.03, 8.916], [3.713, 6.039, 5.977], [9.44, 8.628, 7.64], [3.912, 6.239, 7.581], [2.228, 0.818, 10.95], [4.373, 9.312, 9.151], [4.326, 7.287, 12.378], [8.556, 4.02, 8.402], [9.779, 0.637, 7.589], [6.885, 1.206, 11.251], [8.838, 4.169, 13.1], [2.232, 6.563, 5.584], [0.053, 1.753, 9.672], [5.263, 5.306, 9.526], [0.092, 9.443, 12.087], [8.59, 3.338, 9.956], [0.188, 7.917, 11.572], [7.074, 5.351, 5.154], [8.817, 5.601, 8.725], [0.492, 3.3, 11.574], [9.993, 3.36, 5.916], [0.668, 5.264, 10.072], [6.52, 8.452, 14.592], [3.708, 4.437, 5.629], [0.747, 9.848, 9.267], [3.584, 1.677, 6.237], [1.87, 5.024, 12.597], [7.146, 3.866, 5.822], [2.922, 4.038, 10.216], [3.376, 8.78, 10.289], [8.596, 10.2, 9.785], [3.149, 8.211, 11.795], [5.812, 2.971, 5.592], [4.068, 3.916, 16.497], [0.605, 6.678, 23.793], [7.608, 6.678, 23.786], [4.108, 0.059, 22.316], [5.857, 2.724, 23.416], [7.607, 0.061, 22.317], [5.857, 4.194, 22.023], [9.359, 6.723, 21.83], [9.356, 2.723, 23.423], [7.369, 3.756, 16.075], [5.642, 1.186, 19.574], [9.071, 3.016, 18.312], [2.788, 9.571, 16.87], [5.858, 6.722, 21.83], [9.358, 4.195, 22.032], [2.555, 6.804, 19.528], [4.044, 0.187, 20.251], [4.214, 5.441, 20.181], [7.909, 9.471, 18.597], [7.608, 5.309, 22.313], [7.603, 3.871, 23.843], [0.566, 5.892, 20.001], [0.608, 5.311, 22.319], [8.132, 7.974, 13.556], [3.915, 2.662, 19.679], [4.184, 7.922, 19.544], [8.435, 2.043, 16.561], [4.507, 4.124, 18.458], [9.73, 1.643, 15.185], [6.95, 0.802, 15.993], [2.354, 1.475, 21.833], [2.356, 9.447, 22.032], [9.596, 1.552, 19.66], [0.832, 2.744, 19.506], [0.572, 0.275, 20.215], [0.605, 0.061, 22.319], [5.859, 1.471, 21.833], [5.886, 9.422, 16.152], [2.353, 6.726, 21.835], [9.094, 0.53, 17.947], [4.107, 5.31, 22.314], [5.979, 10.183, 18.266], [4.109, 6.676, 23.789], [1.282, 6.556, 15.252], [9.356, 9.446, 22.027], [4.108, 3.869, 23.841], [5.875, 2.564, 18.102], [5.858, 9.444, 22.026], [5.838, 6.87, 19.764], [4.269, 8.193, 16.471], [7.578, 5.563, 20.213], [0.606, 1.429, 23.794], [2.677, 5.295, 18.144], [9.162, 6.762, 19.684], [2.357, 2.723, 23.419], [3.016, 9.496, 12.77], [7.606, 9.12, 23.844], [0.604, 9.121, 23.844], [5.764, 5.741, 18.028], [2.426, 0.617, 17.966], [2.347, 1.354, 19.739], [2.356, 7.974, 23.42], [4.108, 9.118, 23.843], [0.607, 3.871, 23.846], [7.649, 0.558, 20.135], [7.607, 1.428, 23.792], [1.937, 7.88, 17.868], [4.106, 1.427, 23.788], [2.357, 4.196, 22.03], [9.356, 1.474, 21.836], [5.857, 7.972, 23.416], [9.356, 7.972, 23.416], [5.073, 4.756, 12.377], [6.885, 6.361, 12.935], [0.149, 0.16, 14.04], [0.136, 5.176, 13.987], [0.383, 4.092, 16.002], [9.332, 9.101, 14.791], [2.041, 1.258, 13.553], [3.287, 6.221, 16.093], [4.993, 6.004, 14.738], [9.259, 5.912, 17.809], [5.223, 2.778, 10.266], [7.465, 8.106, 19.994], [10.352, 7.901, 16.434], [7.292, 8.191, 17.142], [9.807, 6.981, 12.584], [1.254, 9.547, 15.686], [6.157, 2.67, 13.841], [7.223, 5.874, 16.27], [6.994, 3.88, 12.346], [0.376, 4.347, 17.984], [9.658, 8.396, 18.6], [4.29, 0.243, 15.875], [5.242, 2.284, 15.628]]}, "structure_after_r2SCAN": {"cell_angstrom": [10.5, 10.5, 29.0], "elements": "Si Si Si Si O Si O O O O O O O O Si O Si O O O O Si Si O Si O Si Si O Si O Si O O Si O O Si Si O Si O O O Si O Si O O O O O O O O Si O O O Si O O O O O O Si O O O Si O O O O Hf Hf Hf O O Hf O Hf O Hf O O Hf O O Hf Hf O O Hf Hf O O Hf Hf O O O O Hf O O Hf O Hf O O Hf O O O O O O O Hf O O O O Hf Hf O O O O O Hf Hf O O O O O O O O Hf Hf O O Ce Ce O O O Gd O O O O Gd O O O O Ce Ce Ce O O Ce", "tags": "10110101010010101001100110010000001010010001110011011111001011010101111012222222211112211112212111111122111221212121221211121121221112221212222211111111111111111111111", "positions_angstrom": [[5.283, 1.239, 10.841], [0.029, 0.477, 6.145], [2.836, 0.642, 12.426], [1.3, 0.889, 9.652], [0.359, 4.674, 5.506], [9.742, 2.596, 10.838], [9.82, 3.483, 7.528], [9.184, 1.37, 11.774], [0.684, 6.24, 7.715], [7.736, 9.477, 12.057], [0.181, 1.954, 5.493], [3.672, 9.9, 7.797], [10.098, 7.608, 9.941], [10.15, 7.222, 5.517], [4.289, 3.922, 9.457], [7.643, 7.976, 5.594], [10.301, 6.232, 9.087], [6.54, 6.491, 7.393], [8.519, 3.264, 5.225], [5.135, 0.086, 9.742], [1.625, 7.472, 11.635], [5.299, 6.483, 8.404], [2.772, 0.63, 7.196], [4.394, 1.044, 12.17], [8.114, 0.235, 11.188], [7.267, 3.893, 7.447], [9.726, 9.904, 8.666], [5.09, 6.235, 13.024], [4.418, 3.445, 7.896], [9.18, 8.419, 6.021], [9.658, 9.838, 5.345], [4.358, 3.107, 6.326], [4.987, 6.878, 5.314], [2.139, 1.494, 8.424], [1.554, 4.498, 11.164], [1.559, 10.446, 6.353], [8.54, 6.53, 14.868], [0.732, 6.16, 6.085], [6.57, 6.749, 5.804], [5.292, 8.015, 8.952], [3.713, 6.039, 5.977], [9.44, 8.628, 7.64], [3.912, 6.239, 7.581], [2.195, 0.91, 10.955], [4.34, 9.307, 9.155], [4.18, 7.381, 12.34], [8.556, 4.02, 8.402], [9.779, 0.637, 7.589], [6.849, 1.281, 11.18], [8.695, 4.086, 12.793], [2.232, 6.563, 5.584], [0.055, 1.878, 9.676], [5.256, 5.282, 9.52], [-0.061, 9.439, 11.954], [8.534, 3.342, 9.935], [0.068, 7.906, 11.503], [7.074, 5.351, 5.154], [8.817, 5.601, 8.725], [0.431, 3.347, 11.631], [9.993, 3.36, 5.916], [0.611, 5.289, 10.106], [6.274, 8.584, 14.293], [3.708, 4.437, 5.629], [0.722, 9.909, 9.305], [3.584, 1.677, 6.237], [1.756, 5.087, 12.648], [7.146, 3.866, 5.822], [2.849, 4.085, 10.203], [3.279, 8.83, 10.254], [8.54, 10.248, 9.698], [2.999, 8.282, 11.75], [5.812, 2.971, 5.592], [3.683, 4.028, 16.251], [0.122, 6.824, 23.454], [7.126, 6.824, 23.447], [3.625, 0.205, 21.976], [5.374, 2.87, 23.077], [7.125, 0.207, 21.978], [5.375, 4.34, 21.684], [8.877, 6.869, 21.491], [8.874, 2.869, 23.083], [6.915, 3.849, 15.83], [5.191, 1.298, 19.264], [8.639, 3.267, 18.078], [2.548, 9.654, 16.663], [5.376, 6.868, 21.491], [8.876, 4.34, 21.693], [2.117, 6.892, 19.276], [3.569, 0.314, 19.909], [3.78, 5.582, 19.875], [7.549, 9.675, 18.304], [7.125, 5.455, 21.974], [7.121, 4.017, 23.504], [0.101, 6.022, 19.685], [0.125, 5.457, 21.979], [7.92, 8.016, 13.388], [3.427, 2.78, 19.366], [3.709, 8.065, 19.3], [8.249, 2.293, 16.223], [4.085, 4.233, 18.206], [9.367, 1.49, 14.828], [6.65, 1.006, 15.74], [1.872, 1.621, 21.494], [1.874, 9.593, 21.693], [9.144, 1.786, 19.364], [0.422, 2.903, 19.098], [0.096, 0.464, 19.89], [0.123, 0.207, 21.98], [5.377, 1.617, 21.494], [5.616, 9.584, 15.828], [1.871, 6.871, 21.496], [8.712, 0.773, 17.657], [3.625, 5.456, 21.975], [5.592, 10.316, 17.956], [3.626, 6.822, 23.449], [0.792, 6.126, 15.489], [8.874, 9.592, 21.688], [3.626, 4.015, 23.502], [5.46, 2.723, 17.883], [5.376, 9.589, 21.687], [5.375, 7.057, 19.455], [4.038, 8.318, 16.213], [7.095, 5.724, 19.869], [0.124, 1.575, 23.454], [2.248, 5.378, 17.907], [8.692, 6.932, 19.411], [1.875, 2.869, 23.08], [2.823, 9.548, 12.743], [7.123, 9.266, 23.504], [0.122, 9.267, 23.505], [5.247, 5.939, 17.696], [2.016, 0.774, 17.591], [1.878, 1.46, 19.392], [1.874, 8.12, 23.081], [3.625, 9.264, 23.503], [0.125, 4.017, 23.507], [7.205, 0.716, 19.817], [7.125, 1.574, 23.453], [1.605, 7.991, 17.624], [3.624, 1.573, 23.448], [1.875, 4.342, 21.69], [8.874, 1.62, 21.497], [5.375, 8.118, 23.077], [8.874, 8.118, 23.077], [4.793, 4.816, 12.298], [6.702, 6.389, 12.72], [0.03, 0.149, 13.846], [-0.219, 5.065, 13.838], [-0.665, 3.772, 15.763], [9.139, 9.09, 14.581], [1.983, 1.367, 13.546], [3.026, 6.299, 15.916], [4.895, 6.079, 14.637], [8.857, 6.095, 17.547], [5.09, 2.761, 10.279], [7.004, 8.269, 19.642], [10.02, 7.958, 16.291], [7.025, 8.399, 16.826], [9.65, 6.974, 12.48], [1.125, 9.412, 15.394], [6.047, 2.77, 13.562], [6.9, 5.976, 16.099], [6.741, 3.958, 12.074], [-0.033, 4.532, 17.635], [9.277, 8.576, 18.407], [4.011, 0.375, 15.625], [4.976, 2.416, 15.372]]}, "run_times": ["melt and quench of 2 cells with the learned potential PET-MAD, 64 runs (167 atoms): 2,707 to 6,148 s each on 4 vCPUs (AMD EPYC, Intel Xeon).", "r²SCAN relaxation in VASP, 127 runs (167 atoms): 1,610 to 22,745 s each on 16 vCPUs (AMD EPYC, Intel Xeon).", "HSE06 single point in VASP, 4 runs (167 atoms): 1,684 to 2,945 s each on 16 vCPUs (AMD EPYC, Intel Xeon).", "r²SCAN relaxation in VASP, with no result as it passed its time limit: 24,004 s on 16 vCPUs (Intel Xeon)."]}